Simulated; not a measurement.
{"formula": "Ca2Pt4Ge3Bi", "space_group": "P-4m2", "property": "optical response and colour of a metal", "method": {"name": "r²SCAN", "program": "dft", "known_error": "In our tests on 21 metals, its reflectance near 633 nm missed the measured one by 4 percentage points in the median, but by 19 to 28 in copper, TiN and AuAl₂, and in an earlier test by 38 in VN."}, "notes": ["The spectrum is that of independent particles, without local fields or spin–orbit coupling. The free electrons' damping isn't calculated, but taken as 0.1 eV. The transitions between bands are smeared by 0.1 eV, and their lifetimes, which would smooth peaks and dips, are left out.", "A reflectance is a flat surface's at normal incidence, and the colour is that of its mirror reflection in daylight. They and ε are means over polarisations. The film is free-standing and has that mean ε, and the sunlight is AM1.5G. The sphere is far smaller than the wavelength, and a value for a range is a mean over photon energy. The dip is the lowest clear local minimum from 390 to 750 nm, and its place is only rough.", "The lowest plasmon is taken as the first energy at which ε₁ rises through zero with an ε₂ under 2, or under 5 if that zero is sharp. The strongest peak of energy loss can lie far higher. Over 8 eV ε₁ often grazes zero, so the plasmon can be many eV wide, and another zero could have counted. Its energy hasn't been tested against measurement."], "values": {"unscreened_plasma_energy_of_free_electrons_eV": 4.95, "least_unscreened_plasma_energy_over_polarisations_eV": 3.5, "polarisation_of_plasmon_and_onset": "across c", "lowest_plasmon_eV": 14.12, "interband_onset_eV": null, "reflectance_percent": {"450 nm": 37, "550 nm": 53, "633 nm": 62, "650 nm": 63}, "permittivity_at_633_nm": {"ε1": -8.2, "ε2": 12}, "dip_in_reflectance": {"wavelength_nm": 420, "reflectance_percent": 30}, "interband_ε2": {"0.5 eV": 71, "0.75 eV": 40, "1 eV": 29, "1.25 eV": 25, "1.5 eV": 19, "2 eV": 11, "3 eV": 6.7, "5 eV": 8.2}, "plasmonic_quality_−ε1/ε2_at_633_nm": 0.68, "colour_CIELAB": {"L*": 79, "a*": -1, "b*": 17, "C*": 17}, "sunlight_absorbed_by_an_opaque_piece_percent": 37, "daylight_through_a_10_nm_film_percent": 39, "width_of_hyperbolic_range_eV": 0.0, "absorption_of_a_small_sphere_in_water_um2_per_um3": {"400 to 700 nm": 27, "700 to 1350 nm": 5.4}, "mean_interband_ε2_from_800_to_2500_nm": 32}, "structure": {"cell": {"a": 4.366, "c": 10.634}, "sites": [["Ca", "2g", 0, 0.5, 0.2352], ["Pt", "1a", 0, 0, 0], ["Pt", "1b", 0.5, 0.5, 0], ["Pt", "2g", 0, 0.5, 0.655], ["Ge", "1c", 0.5, 0.5, 0.5], ["Ge", "2g", 0, 0.5, 0.881], ["Bi", "1d", 0, 0, 0.5]], "relaxed_in": "r²SCAN", "starting_structure": "a calculated one from the Alexandria database"}, "ground_state": {"method": "r²SCAN", "program": "dft", "energy_above_hull_meV_per_atom": 88, "magnetic_order": "none"}, "notes_on_the_results": {"notes": ["The free electrons' plasma energy is 4.95 eV (5.5 across c and 3.5 along c). The plasmon is given for light polarised across c, where the crystal conducts best. That polarisation's ε₁ first rises through zero at 2.76 eV, but with an ε₂ of 6.4 that is too damped to count as a plasmon. The lowest zero that is sharp, or has little loss, is the plasmon at 14.12 eV.", "Up to 8 eV, the mean ε₂ of the transitions between bands has a local peak of 9.8 at 3.4 eV. For light polarised across c, the ε₂ of the transitions between bands is already over 1 at 0.3 eV, the lowest energy that is looked at, so no onset is given. A clear window, in which it stays under 1 just above the plasmon, is looked for only where the plasmon lies under 5 eV.", "At 633 nm, depending on the polarisation, it reflects 59% across c and 68% along c, a contrast of 9 points.", "Between 0.5 and 5 eV, a small sphere of it in water absorbs with its most prominent peak at 2.72 eV, where its cross-section for each volume is 40 μm² per μm³ and ε is −2.6 + 5.9i for the polarisation that absorbs most. By 5 eV that cross-section has risen further, to 50. The sphere's plasmon needs ε₁ near −3.5 and a small ε₂.", "From 0.54 eV to 1.12 eV, ε₁ is negative for one polarisation and positive for another, and that is the widest of several such stretches. But to count as hyperbolic it has to be larger in size than ε₂ in both, and no such range is 0.05 eV wide. Within that stretch it comes nearest at 0.68 eV, where ε is −84 + 51i across c and 16 + 51i along c."]}, "run_times": {"this_property": ["r²SCAN single point with independent-particle optics (10 atoms, 294 k-points, 147-point k-mesh for the optics, 167 bands, k·p interpolation between the k-points): 3.8 min on 4 vCPUs (Intel Xeon)."]}}